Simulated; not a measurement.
{"formula": "Ba4SbAsO", "space_group": "Cmcm", "property": "Bader charges", "method": {"name": "r²SCAN+rVV10, with Bader's analysis of the density", "program": "our DFT code", "known_error": "In our tests on over 100 crystals, our DFT code's and VASP's mean charges of an element differed by 0.01 e in the median, and by about 0.3 e at most, in perchlorates, where our DFT code's match a calculation with all the electrons."}, "notes": ["A Bader charge is not an oxidation state: in a salt it's usually smaller, and in an alloy it also counts how the atoms share the space.", "Our own script averages the atoms' charges, and gives any maximum of the density on a bond between two like atoms of a non-metal or metalloid to those atoms.", "The values leave out spin–orbit coupling.", "The remaining notes are on the crystal's structure and ground state.", "Without spin–orbit coupling, a narrow gap in r²SCAN+rVV10 of a compound of Sb, Te, Hg or Tl can be too wide as well as too narrow.", "With spin–orbit coupling a gap in r²SCAN+rVV10 is usually too narrow, so it needn't be nearer the real one than the gap without."], "structure": {"cell": {"a": 7.315, "b": 17.882, "c": 7.348}, "sites": [["Ba", "4c", 0, 0.0669, 0.25], ["Ba", "4c", 0, 0.4161, 0.25], ["Ba", "8d", 0.25, 0.25, 0], ["Sb", "4c", 0, 0.6104, 0.25], ["As", "4c", 0, 0.8834, 0.25], ["O", "4c", 0, 0.2621, 0.25]], "relaxed_in": "r²SCAN+rVV10", "starting_structure": "a calculated one from the Alexandria database"}, "values": {"mean_charges_e": {"Ba": 1.33, "Sb": -1.9, "As": -1.92, "O": -1.48}, "mean_basin_volumes_Å3": {"Ba": 29.1, "Sb": 57.0, "As": 50.2, "O": 16.5}}, "ground_state": {"method": "r²SCAN+rVV10", "program": "our DFT code", "energy_above_hull_meV_per_atom": 14, "magnetic_order": "none"}, "notes_on_the_results": {"notes": ["The remaining notes are on the crystal's structure and ground state.", "The crystal lies 14 meV per atom above another structure of this formula, one from OQMD in space group I4mm."]}, "run_times": {"this_property": ["Our DFT code, r²SCAN+rVV10 single point with Bader charges (14 atoms, 90 k-points): 35 s on 4 vCPUs (AMD EPYC)."]}}